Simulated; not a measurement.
{"formula": "La2MgSi2", "space_group": "P4/mbm", "property": "band gap", "method": {"name": "HSE06, without phonons or spin–orbit coupling", "program": "dft", "known_error": "In our tests HSE06 closed several narrow gaps, of up to 0.3 eV, and an optical one of 0.75 eV. A zero can also be false where the real crystal has a lower symmetry."}, "structure": {"cell": {"a": 7.533, "c": 4.499}, "sites": [["La", "4g", 0.1802, 0.6802, 0], ["Mg", "2b", 0, 0, 0.5], ["Si", "4h", 0.3874, 0.8874, 0.5]], "relaxed_in": "r²SCAN", "starting_structure": "a calculated one from the Materials Project"}, "values": {"band_gap_eV": 0.0}, "ground_state": {"method": "r²SCAN", "program": "dft", "energy_above_hull_meV_per_atom": 0, "band_gap_eV": 0.0, "magnetic_order": "none"}, "run_times": {"this_property": ["HSE06 single point with band energies (10 atoms, 54 k-points, bands at 8 k-points): 2.6 min on 16 vCPUs (AMD EPYC)."]}}